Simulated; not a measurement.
{"formula": "Zr3O3N2", "space_group": "Cmcm", "property": "point defect", "of": {"defect": "O on N's site"}, "method": {"name": "HSE06 supercell at one k-point, with the atoms held where r²SCAN left them after a search in PBEsol, and corrected for its size", "program": "VASP 6.6.1, with our DFT code for the band gap and the permittivities, and pydefect 0.10.1 for the correction"}, "notes": ["Charges from +1 to −1 were calculated, in a supercell of 80 atoms whose images lie 10.6 Å apart. There, at one mean-value k-point, away from Γ, VASP relaxed ten defect structures with PBEsol, and then, with r²SCAN, the best at each charge that the defect held. A relaxation stops, often at its first step in the second functional, once it is predicted to gain under 4 meV more in the first or 8 meV in the second, and that gain is counted. One that runs out of steps may have up to 50 meV left. The size correction (after Kumagai and Oba) uses a static permittivity of 13 to 25 by axis.", "Only the nearest neighbours are listed, so longer bonds may be left out.", "The remaining notes are on the crystal's structure and ground state.", "The gap in r²SCAN is typically 20 to 30% too narrow, by our tests."], "caution": "Some of these results are doubtful; see the notes after them.", "values": {"host_band_gap_eV": 4.08, "stable_charges": [1, 0], "further_charges_may_be_stable": true, "transition_levels": [{"charges": "+1/0", "above_valence_band_eV": null, "below_conduction_band_eV": null}]}, "structure": {"cell": {"a": 4.048, "b": 10.643, "c": 10.646}, "sites": [["Zr", "4c", 0, 0.1909, 0.25], ["Zr", "8f", 0, 0.1434, 0.5577], ["O", "4c", 0, 0.753, 0.25], ["O", "8f", 0, 0.0436, 0.1156], ["N", "8f", 0, 0.2987, 0.0789]], "relaxed_in": "r²SCAN", "starting_structure": "a calculated one from the Materials Project"}, "ground_state": {"method": "r²SCAN", "program": "our DFT code", "energy_above_hull_meV_per_atom": 7, "magnetic_order": "none"}, "notes_on_the_results": {"notes": ["VASP then ran HSE06 on two of the defect's structures and on the perfect cell, with the atoms held. Those are the states that were stable in r²SCAN or might become so, and the hybrid hasn't tested any other charge. The valence-band top is the perfect cell's highest level, moved by r²SCAN's step from its k-point to the true top, and the gap of 4.1 eV is HSE06's by our DFT code.", "As the Fermi level rises through the gap, the defect's charge goes from +1 to 0. (+1/0) isn't settled: at a charge of 0, the search for a trapped electron found only one that has at most a quarter of its orbital on any one atom, and whose depth this method can't give. It isn't known whether the defect can turn negative.", "Counting from the valence-band top, the study from r²SCAN's energies, in the same gap, has (+1/0) not settled.", "At a charge of +1, it has 4 Zr at 2.17 to 2.28 Å, where N had 4 Zr at 2.13 to 2.20 Å.", "In HSE06 some of the charge is in a band at a charge of 0, so that state is left out.", "At a charge of −1 the extra electrons spread widely from each of the search's usual starting structures that settled in PBEsol, whose conduction band lies too low. So four distorted starting structures were relaxed again at a k-point where that band lies 0.13 eV higher. None gave a settled structure with those electrons localised in the gap. A DX centre isn't ruled out.", "These further numbers aren't settled. A state at a charge of 0 isn't counted, since some of the charge is in a band. If it is counted, then by HSE06's own states, at +1 and 0, (+1/0) lies 0.02 eV inside the conduction band. The energy of an electron in a wide orbital depends on the cell. At its one k-point, the perfect crystal's lowest empty level lies 0.30 eV above the conduction-band bottom, and the electron gains up to 0.11 eV by exchange with itself.", "HSE06 often makes so wide a gap too narrow, by a few tenths of an eV or, in the widest, by over 2 eV, so levels may lie further from one edge or both than is given, and one just inside the true gap may be missed.", "Another form of this crystal is 4 meV per atom lower, so this one may be unstable to a distortion that this supercell can't hold."], "on_the_method": {"known_error": "This sort of defect wasn't checked systematically, but donors' levels deeper than 0.1 eV were 0.3 eV from measured ones on average, and anion vacancies' 0.5 eV."}}, "run_times": {"this_property": ["Our DFT code, r²SCAN single point (16 atoms, 48 k-points): 5 s on 4 vCPUs (AMD EPYC 9R45).", "Our DFT code, HSE06 single point with band energies (16 atoms, 24 k-points, bands at 2 k-points): 43 s on 16 vCPUs (Intel Xeon).", "Our DFT code, r²SCAN single point with band energies (16 atoms, 96 k-points, bands at 4 k-points): 10 s on 4 vCPUs (AMD EPYC 9R45).", "Our DFT code, r²SCAN DFPT Γ-point phonons, permittivity and Born charges with their ground state (16 atoms, 48 k-points, further k-points of its own for the field's response): 45 s on 16 vCPUs (AMD EPYC).", "pydefect, finite-size charge corrections, 17 runs: 2 to 6 s each on 4 vCPUs (Intel Xeon), summing to 52 s.", "Its runs, timed or not, include those on the perfect crystal, and the semilocal search for the defect's structures."]}}